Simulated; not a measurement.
{"formula": "Bi6Cu3S10I", "space_group": "Pnma", "property": "relaxed structure and ground state", "method": {"name": "PBE+D3", "program": "dft", "in_general": "The crystal is relaxed with density functional theory in a plane-wave PAW code, using PBE+D3, with spin. That is PBE, a GGA functional, with the D3(BJ) correction for dispersion forces. DFT starts from a learned potential's guess (PET-MAD or PET-OMat) where that lies near the starting structure, and from the starting structure too where the guess goes far. A few collinear magnetic orders are tried wherever a moment survives, and the relaxation keeps the starting symmetry unless such an order lowers it. All this is at 0 K, for perfectly ordered crystals, without zero-point energy, spin–orbit coupling or a Hubbard U.", "caveats": ["Spin–orbit coupling, which is left out, may narrow or close this gap. In our tests on 266 insulators with bismuth, pooled over methods from PBE and r²SCAN to hybrids and G₀W₀, it took 0.45 eV off the gap in the median, and up to 1.7."]}, "structure": {"cell": {"a": 17.29, "b": 3.969, "c": 27.077}, "sites": [["Bi", "4c", 0.0091, 0.25, 0.1469], ["Bi", "4c", 0.1341, 0.25, 0.7402], ["Bi", "4c", 0.2476, 0.25, 0.3475], ["Bi", "4c", 0.3368, 0.25, 0.074], ["Bi", "4c", 0.3985, 0.25, 0.5055], ["Bi", "4c", 0.4535, 0.25, 0.936], ["Cu", "4c", 0.0602, 0.25, 0.3104], ["Cu", "4c", 0.3163, 0.25, 0.6145], ["Cu", "4c", 0.3426, 0.25, 0.752], ["S", "4c", 0.0299, 0.25, 0.9454], ["S", "4c", 0.0846, 0.25, 0.5123], ["S", "4c", 0.1371, 0.25, 0.0772], ["S", "4c", 0.1401, 0.25, 0.8386], ["S", "4c", 0.1928, 0.25, 0.6372], ["S", "4c", 0.2397, 0.25, 0.25], ["S", "4c", 0.375, 0.25, 0.8339], ["S", "4c", 0.4008, 0.25, 0.6789], ["S", "4c", 0.474, 0.25, 0.2516], ["S", "4c", 0.4775, 0.25, 0.1173], ["I", "4c", 0.2509, 0.25, 0.9549]], "relaxed_in": "PBE+D3", "starting_structure": "a measured one from the Crystallography Open Database", "before_relaxation": {"space_group": "Pnma", "cell": {"a": 17.476, "b": 4.008, "c": 27.391}, "sites": [["Bi", "4c", 0.0088, 0.25, 0.1457], ["Bi", "4c", 0.136, 0.25, 0.7421], ["Bi", "4c", 0.2433, 0.25, 0.345], ["Bi", "4c", 0.336, 0.25, 0.0738], ["Bi", "4c", 0.3998, 0.25, 0.5067], ["Bi", "4c", 0.4566, 0.25, 0.9375], ["Cu", "4c", 0.0509, 0.25, 0.3115], ["Cu", "4c", 0.3174, 0.25, 0.6191], ["Cu", "4c", 0.3503, 0.25, 0.7523], ["S", "4c", 0.0297, 0.25, 0.9464], ["S", "4c", 0.0836, 0.25, 0.5116], ["S", "4c", 0.1372, 0.25, 0.0764], ["S", "4c", 0.1425, 0.25, 0.8371], ["S", "4c", 0.1929, 0.25, 0.635], ["S", "4c", 0.24, 0.25, 0.2498], ["S", "4c", 0.3757, 0.25, 0.834], ["S", "4c", 0.4068, 0.25, 0.679], ["S", "4c", 0.4705, 0.25, 0.2522], ["S", "4c", 0.4746, 0.25, 0.1147], ["I", "4c", 0.2506, 0.25, 0.9546]]}}, "values": {"volume_Å3_per_atom": 23.23, "density_g_per_cm3": 6.76, "formation_energy_eV_per_atom": -0.364, "band_gap_eV": 0.6, "least_direct_gap_eV": 0.61, "magnetic_order": "none"}, "measured": ["Measured at an unlisted temperature: a = 17.476 Å, b = 4.008 Å and c = 27.391 Å (Liang et al., Journal of Solid State Chemistry, 2015; COD 1561613). The relaxed volume is 3.1% smaller. In the measured cell, the relaxed fractional coordinates put every atom within 0.17 Å of its measured place."], "notes_on_the_results": {"notes": ["Relaxed Bi₆Cu₃S₁₀I: space group Pnma, 80 atoms in the primitive cell, 23.23 Å³ per atom, 6.76 g/cm³", "Neighbours: Bi1 has 8 S (4 at 2.67 to 2.91 and 4 at 3.26 to 3.28 Å). Bi2 has 6 S at 2.67 to 2.97 Å [BiS₆ octahedron, uneven bonds, angles 80 to 110°]. Bi3 and Bi5 have 5 S at 2.63 to 2.93 Å, 1 Cu at 3.28 to 3.39 Å and 2 I at 3.52 to 3.53 Å. Bi4 has 5 S (2 at 2.67, 1 at 2.70 and 2 at 2.93 Å), 2 Cu at 3.49 Å and 1 I at 3.55 Å [1 more S at 3.45 Å]. Bi6 has 6 S at 2.66 to 3.08 Å and 1 I at 3.54 Å. Cu1 and Cu3 have 4 S at 2.22 to 2.44 Å [CuS₄, with angles of 94 to 139°]. Cu2 has 4 S (1 at 2.22, 1 at 2.28 and 2 at 2.37 Å) and 1 Bi at 3.28 Å [CuS₄, with angles of 96, 114 and 116°]. S1 and S4 have 5 Bi (3 at 2.63 to 2.85 and 2 at 3.26 to 3.28 Å). S2 has 5 Bi (1 at 2.66, 2 at 2.93 and 2 at 2.94 Å). S3 has 2 Cu at 2.37 Å (114° apart) and 3 Bi (2 at 2.84 and 1 at 2.91 Å). S5, S9 and S10 have 1 Cu at 2.22 to 2.42 Å and 3 Bi at 2.67 to 2.97 Å. S6 has 2 Cu at 2.44 Å and 3 Bi (1 at 2.64 and 2 at 2.96 Å). S7 has 3 Cu (1 at 2.29 and 2 at 2.37 Å) and 3 Bi (2 at 2.93 and 1 at 3.08 Å). S8 has 2 Cu at 2.22 and 2.28 Å (113° apart) and 2 Bi at 2.67 Å. I has 6 Bi at 3.52 to 3.55 Å. The shortest Cu–Cu distance is 3.04 Å and Bi–Bi 3.97 Å.", "Formation energy: −0.364 eV per atom, from rhombohedral Bi (space group R-3m), fcc Cu (space group Fm-3m), orthorhombic S₈ (space group Fddd) and solid I₂ (space group Cmce).", "Magnetism: no moments survive from a start with parallel spins.", "Band gap (PBE+D3): 0.60 eV, indirect, from a point near k = (0.33, 0, 0) to Γ. At their nearest, the two edges' k-points lie 0.12 Å⁻¹ apart. The least direct gap is 0.61 eV, at Γ. Spin–orbit coupling, which is left out, may narrow or close this gap. In our tests on 266 insulators with bismuth, pooled over methods from PBE and r²SCAN to hybrids and G₀W₀, it took 0.45 eV off the gap in the median, and up to 1.7. Here k is in the reciprocal axes of the conventional cell."]}, "run_times": {"this_calculation": ["The learned potential PET-MAD, first guess at the structure, which DFT may not use (80 atoms): 14 s on 4 vCPUs (AMD EPYC).", "PBE+D3 single point, 2 runs (80 atoms): 59 s (8 k-points, spin-polarised) and 78 s (48 k-points) on 16 vCPUs.", "PBE+D3 relaxation, 2 runs (80 atoms): 54 s (24 k-points, 2 steps) and 2.2 min (12 k-points, 11 steps) on 16 vCPUs (AMD EPYC).", "PBE+D3 single point with band energies, 2 runs (80 atoms, 14 k-points): 73 s (bands at 12 k-points) and 4.0 min (bands at 39 k-points) on 16 vCPUs.", "s-dftd3, D3 dispersion energies at several volumes (80 atoms): 1 s on 4 vCPUs (AMD EPYC).", "Together these used 2.8 vCPU-hours."]}}